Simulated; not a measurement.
{"formula": "YCoTeO6", "space_group": "P-31c", "property": "band gap under pressure", "method": {"name": "r²SCAN+U (U = 2.3 eV on Co), from cells of slightly less and more volume with the shape and atoms relaxed, at 0 K", "program": "dft", "known_error": "In our tests of r²SCAN on nine mostly stiff crystals without moments, the gap's dE/d ln V was on average 1.0 eV from the measured one and its dE/dP 7 meV per GPa, though a soft crystal's error per GPa can be many times that."}, "notes": ["The slopes leave out spin–orbit coupling, which can change them.", "The remaining notes are on the crystal's structure and ground state.", "In a compound of low-spin Fe, Co or Ni without moments, the gap in r²SCAN+U can be too wide as well as too narrow."], "values": {"gap_slope_with_pressure_meV_per_GPa": 15.4, "gap_slope_with_log_volume_eV": -2.58, "least_direct_gap_slope_with_log_volume_eV": -2.68, "hydrostatic_bulk_modulus_GPa": 167}, "structure": {"cell": {"a": 5.005, "c": 9.824}, "sites": [["Y", "2b", 0, 0, 0], ["Co", "2c", "1/3", "2/3", 0.25], ["Te", "2d", "2/3", "1/3", 0.25], ["O", "12i", 0.0021, 0.3646, 0.1418]], "relaxed_in": "r²SCAN+U (U = 2.3 eV on Co)", "starting_structure": "a guess, made by putting other elements into another crystal's structure, and relaxing or resizing it with learned potentials"}, "ground_state": {"method": "r²SCAN+U", "program": "dft", "energy_above_hull_meV_per_atom": 0, "band_gap_eV": 3.21, "band_gap_with_spin_orbit_eV": 3.21, "magnetic_order": "none"}, "notes_on_the_results": {"notes": ["With 2% less and more volume (steps of 0.02 in ln V), and the shape and atoms relaxed, the pressure changes by +3.49 and −3.19 GPa, which is a bulk modulus of 167 GPa. Each 1% of volume changes a by 0.24% and c by 0.51%.", "The r²SCAN+U gap changes by +51 meV when squeezed and by −52 meV when stretched, so dE/d ln V is −2.58 eV and dE/dP is 15.4 meV per GPa.", "The least direct gap changes by +53 meV when squeezed and by −54 meV when stretched, so its dE/d ln V is −2.68 eV and its dE/dP is 16.0 meV per GPa."]}, "run_times": {"this_property": ["r²SCAN+U relaxation in a fixed cell, 5 runs (18 atoms, 256 k-points): from 9 s (1 step) to 13 s (3 steps) on 16 vCPUs (AMD EPYC), summing to 53 s.", "r²SCAN+U single point with band energies, 3 runs (18 atoms, 256 k-points, bands at 32 k-points): 10 to 12 s each on 16 vCPUs (AMD EPYC), summing to 32 s.", "Together these used 23 vCPU-minutes."]}}